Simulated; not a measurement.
{"formula": "CsPuVCl6", "space_group": "P312", "property": "orbital make-up of the electronic states", "method": {"name": "r²SCAN+U (U = 1 eV on Pu and 1 eV on V), with Löwdin's projections of the states", "program": "dft", "known_error": "We haven't tested it with a U on an f shell, and without a U another choice of orbitals often changes a share by 10 to 60% of itself, and typically moves a centre by 0.1 eV, or by 0.3 for an early metal's d and 0.7 for a metal's p."}, "notes": ["The DFT code projects the states on free atoms' orbitals, made orthogonal by Löwdin's method, and our own script averages over energy, so counts and shares are approximate.", "A shell's centre is the mean energy of the middle 80% of its filled states, over all its element's atoms, and its marks are the means around their 10% and 90% points. Its count includes its share of the bonds, so a formally empty shell has one too.", "Energies are from the valence-band top, and states are counted down to −12 eV, or −17 for Cs 5p, Pu 6d, V 3d and Cl 3p. A shell may have gaps between its marks, so its centre is a mean and needn't be a level. Weight in a distant band can pull a mark far out, and the centre too.", "The U lowers the filled states of the shell that it acts on and raises the empty ones, so these figures depend on its size.", "In reality the 5f states of Pu are much changed by spin–orbit coupling and by correlation, which are left out, so their figures are only a rough guide.", "The shares of the highest filled and the lowest empty state are means over any states that are degenerate with them. Those within 0.3 eV can differ, since a flatter band nearby can outweigh that state.", "The rest of the states lies in shells that aren't named, such as most elements' outer s, or in no orbital, as between the atoms. Most metals' empty p shells aren't projected on, so their neighbours' counts and shares take in part of that weight.", "The empty d shell of Cs isn't projected on, so the other atoms' shares take in part of that weight.", "The d shell of Pu is wide enough to take in part of the neighbours' states, so its weight in the filled states can be too high.", "These states are calculated without spin–orbit coupling, which would split Cs 5p.", "The remaining notes are on the crystal's structure and ground state.", "In our tests on five chlorides and bromides, the gap in r²SCAN with a U was up to 1.5 eV too narrow.", "r²SCAN+U can choose the wrong magnetic order, or give one to a crystal that really has none."], "caution": "The crystal's structure or ground state is in some doubt; see the notes after the results.", "structure": {"cell": {"a": 6.812, "c": 7.841}, "sites": [["Cs", "1a", 0, 0, 0], ["Pu", "1d", "1/3", "2/3", 0.5], ["V", "1f", "2/3", "1/3", 0.5], ["Cl", "6l", 0.3772, 0.0248, 0.3118]], "relaxed_in": "r²SCAN+U (U = 1 eV on Pu and 1 eV on V)", "starting_structure": "a calculated one from the Alexandria database"}, "values": {"filled_shells": {"Cs 5p": {"electrons_per_atom": 6.0, "centre_eV": -8.02, "lower_mark_eV": -8.0, "upper_mark_eV": -7.9}, "Pu 6d": {"electrons_per_atom": 1.7, "centre_eV": null, "lower_mark_eV": null, "upper_mark_eV": -2.9}, "Pu 5f": {"electrons_per_atom": 5.2, "centre_eV": -1.04, "lower_mark_eV": -2.7, "upper_mark_eV": -0.5}, "V 3d": {"electrons_per_atom": 3.6, "centre_eV": -0.78, "lower_mark_eV": -3.9, "upper_mark_eV": 0.0}, "Cl 3p": {"electrons_per_atom": 5.5, "centre_eV": -3.35, "lower_mark_eV": -4.4, "upper_mark_eV": -2.6}}, "shares_within_0.3_eV_of_the_valence_band_top_percent": {"V 3d": 86, "Cl 3p": 11, "Pu 5f": 1, "Pu 6d": 1, "the rest": 1}, "shares_within_0.3_eV_of_the_conduction_band_bottom_percent": {"Pu 5f": 92, "Cl 3p": 6, "V 3d": 1, "the rest": 1}, "shares_of_the_highest_filled_state_percent": {"V 3d": 85, "Cl 3p": 13, "Pu 5f": 1, "the rest": 1}, "shares_of_the_lowest_empty_state_percent": {"Pu 5f": 92, "Cl 3p": 5, "V 3d": 1, "the rest": 1}}, "ground_state": {"method": "r²SCAN+U", "program": "dft", "energy_above_hull_meV_per_atom": 42, "magnetic_order": "antiferromagnetic"}, "notes_on_the_results": {"notes": ["Part of Pu 6d lies far down, among the s bands, which pull its lower mark down to −15.6 eV, and can pull its centre too, which comes out at −6.54 eV, so neither is given as a value.", "The highest energy at which Cs 5p holds most of the states is −7.96 eV, and the next band begins 3.05 eV above that.", "The remaining notes are on the crystal's structure and ground state.", "The ground state's moments on plutonium are the spins alone, without the orbital moments that spin–orbit coupling brings. The real moments on plutonium, and their order, may be quite different, or they may vanish.", "An order of the f orbitals strains the crystal by up to 0.2% and shifts atoms by up to 0.02 Å, which is averaged out in the structure that is given.", "The electrons with a U may settle in several states, and this is the lowest that a search found in this cell."]}, "run_times": {"this_property": ["r²SCAN+U single point with density of states (18 atoms, 36 k-points, 324-point k-mesh for the density of states, spin-polarised): 3.2 min on 16 vCPUs (Intel Xeon)."]}}